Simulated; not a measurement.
{"formula": "Ru2TaSn", "space_group": "I4/mmm", "property": "plasma frequency and Fermi velocity", "method": {"name": "r²SCAN", "program": "The DFT code and BoltzTraP2 26.3.1", "known_error": "In our tests on 28 metals, its plasma frequencies missed the measured ones by 13% in the median and were mostly too high, most of all in the magnets Fe and FeSn, at 1.7 and 2.6 times the measured."}, "notes": ["BoltzTraP2 interpolated the bands from 165 irreducible k-points. The sums over the Fermi surface are at 300 K, without spin–orbit coupling. The plasma frequency is Drude's, unscreened. All electrons are taken to have one mean free path λ, which isn't calculated. Correlations that make electrons heavier are left out.", "These are the figures of the magnetic order that is given, and can change much with that order.", "The remaining notes are on the crystal's structure and ground state.", "The magnetic orders were compared without spin–orbit coupling, which is strong on Ru, and can change which is lowest.", "r²SCAN can give a metal moments that are too large, or that the real one lacks, and can choose the wrong order."], "caution": "The crystal's structure or ground state is in some doubt; see the notes after the results.", "values": {"plasma_frequency_eV": 3.39, "rms_fermi_velocity_1e5_m_per_s": 4.37, "resistivity_times_mean_free_path_1e-16_ohm_m2": 19.1, "lowest_plasma_frequency_eV": 1.98, "highest_plasma_frequency_eV": 3.9, "resistivity_times_mean_free_path_along_best_axis_1e-16_ohm_m2": 14.4, "resistivity_times_mean_free_path_along_worst_axis_1e-16_ohm_m2": 53.7}, "structure": {"cell": {"a": 4.567, "c": 6.159}, "sites": [["Ru", "4d", 0, 0.5, 0.25], ["Ta", "2a", 0, 0, 0], ["Sn", "2b", 0, 0, 0.5]], "relaxed_in": "r²SCAN", "starting_structure": "a calculated one from the Open Quantum Materials Database"}, "ground_state": {"method": "r²SCAN", "program": "dft", "energy_above_hull_meV_per_atom": 26, "magnetic_order": "antiferromagnetic", "kind_of_order_is_decided_in_this_method": false}, "notes_on_the_results": {"notes": ["The plasma frequency is 3.90 eV in the ab plane and 1.98 along c, with a root mean square of 3.39. On their own k-mesh, these sums have 0.37 states per eV and atom at the Fermi level.", "The resistivity times λ is 14.4 × 10⁻¹⁶ Ω m² in the ab plane and 53.7 along c, with a harmonic mean of 19.1.", "The remaining notes are on the crystal's structure and ground state.", "The crystal's relaxation began in space group Fm-3m with 4 atoms in the primitive cell, and didn't keep that symmetry.", "The crystal lies 26 meV per atom above another structure of this formula, one from OQMD in space group I4/mmm too, with much the same sites.", "The magnetic order is undecided, since the lowest states are too close to rank with confidence."]}, "run_times": {"this_property": ["r²SCAN single point with band energies, 3 runs (8 atoms, 720 k-points, spin-polarised): from 13 s (bands at 70 k-points) to 20 s (bands at 320 k-points) on 16 vCPUs (AMD EPYC), summing to 47 s.", "BoltzTraP2, band interpolation and Boltzmann transport, 2 runs (8 atoms, 14 bands): 4 s (70 irreducible k-points) and 4 s (165 irreducible k-points) on 4 vCPUs (Intel Xeon).", "Together these used 13 vCPU-minutes."]}}